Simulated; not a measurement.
{"formula": "Ba2Ag5In4", "space_group": "Fmmm", "property": "optical response and colour of a metal", "method": {"name": "r²SCAN", "program": "dft", "known_error": "In our tests on 21 metals, its reflectance near 633 nm missed the measured one by 4 percentage points in the median, but by 19 to 28 in copper, TiN and AuAl₂, and in an earlier test by 38 in VN."}, "notes": ["The spectrum is that of independent particles, without local fields or spin–orbit coupling. The free electrons' damping isn't calculated, but taken as 0.1 eV. The transitions between bands are smeared by 0.1 eV, and their lifetimes, which would smooth peaks and dips, are left out.", "A reflectance is a flat surface's at normal incidence, and the colour is that of its mirror reflection in daylight. They and ε are means over polarisations. The film is free-standing and has that mean ε, and the sunlight is AM1.5G. The sphere is far smaller than the wavelength, and a value for a range is a mean over photon energy.", "r²SCAN puts the filled d bands of Ag too high, so any transitions from them begin too low, in a true metal by some tenths of an eV.", "The lowest plasmon is taken as the first energy at which ε₁ rises through zero with an ε₂ under 2, or under 5 if that zero is sharp. The strongest peak of energy loss can lie far higher. Over 8 eV ε₁ often grazes zero, so the plasmon can be many eV wide, and another zero could have counted. Its energy hasn't been tested against measurement."], "values": {"unscreened_plasma_energy_of_free_electrons_eV": 3.44, "least_unscreened_plasma_energy_over_polarisations_eV": 3.31, "polarisation_of_plasmon_and_onset": "none, as they are those of the mean ε", "lowest_plasmon_eV": 8.86, "interband_onset_eV": null, "reflectance_percent": {"450 nm": 57, "550 nm": 62, "633 nm": 63, "650 nm": 64}, "permittivity_at_633_nm": {"ε1": -8.1, "ε2": 19}, "interband_ε2": {"0.5 eV": 48, "0.75 eV": 52, "1 eV": 41, "1.25 eV": 30, "1.5 eV": 25, "2 eV": 18, "3 eV": 10, "5 eV": 3.2}, "plasmonic_quality_−ε1/ε2_at_633_nm": 0.44, "colour_CIELAB": {"L*": 82, "a*": 1, "b*": 3, "C*": 3}, "sunlight_absorbed_by_an_opaque_piece_percent": 38, "daylight_through_a_10_nm_film_percent": 27, "width_of_hyperbolic_range_eV": 0.0, "absorption_of_a_small_sphere_in_water_um2_per_um3": {"400 to 700 nm": 19, "700 to 1350 nm": 4.9}, "mean_interband_ε2_from_800_to_2500_nm": 39}, "structure": {"cell": {"a": 6.076, "b": 10.816, "c": 17.676}, "sites": [["Ba", "8i", 0, 0, 0.3523], ["Ag", "4a", 0, 0, 0], ["Ag", "8e", 0.25, 0.25, 0], ["Ag", "8f", 0.25, 0.25, 0.25], ["In", "16m", 0, 0.1613, 0.1258]], "relaxed_in": "r²SCAN", "starting_structure": "a calculated one from the Alexandria database"}, "ground_state": {"method": "r²SCAN", "program": "dft", "energy_above_hull_meV_per_atom": 68, "magnetic_order": "none"}, "notes_on_the_results": {"notes": ["The free electrons' plasma energy is 3.44 eV (3.3 along a, 3.4 along b and 3.6 along c). The mean ε₁ first rises through zero at 0.59 eV, but with an ε₂ of 54 that is too damped to count as a plasmon. The lowest zero that is sharp, or has little loss, is the plasmon at 8.86 eV.", "The mean ε₂ of the transitions between bands is already over 1 at 0.3 eV, the lowest energy that is looked at, so no onset is given. A clear window, in which it stays under 1 just above the plasmon, is looked for only where the plasmon lies under 5 eV.", "At 633 nm, depending on the polarisation, it reflects 61% along a, 63% along b and 65% along c, a contrast of 4 points.", "The absorption of a small sphere of it in water has no strong, clear peak between 0.5 and 5 eV, but rises to 133 μm² per μm³ by 5 eV. The sphere's plasmon needs ε₁ near −3.5 and a small ε₂.", "From 0.75 eV to 0.90 eV, ε₁ is negative for one polarisation and positive for another, and that is the widest of several such stretches. But to count as hyperbolic it has to be larger in size than ε₂ in both, and no such range is 0.05 eV wide. Within that stretch it comes nearest at 0.84 eV, where ε is −3.6 + 46i along a, 1.1 + 42i along b and −9.5 + 66i along c."]}, "run_times": {"this_property": ["r²SCAN single point with independent-particle optics (11 atoms, 240 k-points, 120-point k-mesh for the optics, 175 bands, k·p interpolation between the k-points): 75 s on 4 vCPUs (AMD EPYC)."]}}